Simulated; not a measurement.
{"formula": "Ag9GaS6", "space_group": "P1", "property": "band gap under pressure", "method": {"name": "r²SCAN, from cells of slightly less and more volume with the shape and atoms relaxed, at 0 K", "program": "dft", "known_error": "In our tests of r²SCAN on nine mostly stiff crystals without moments, the gap's dE/d ln V was on average 1.0 eV from the measured one and its dE/dP 7 meV per GPa, though a soft crystal's error per GPa can be many times that."}, "notes": ["The remaining notes are on the crystal's structure and ground state.", "r²SCAN puts Cu's and Ag's filled d levels too high, so such a compound's gap is typically 0.6 to 1.1 eV too narrow, and can close."], "caution": "Some of these results are doubtful; see the notes after them.", "values": {"gap_slope_with_pressure_meV_per_GPa": null, "gap_slope_with_log_volume_eV": null, "least_direct_gap_slope_with_log_volume_eV": null, "hydrostatic_bulk_modulus_GPa": null}, "structure": {"cell": {"a": 7.569, "b": 7.614, "c": 7.651, "alpha": 89.96, "beta": 60.43, "gamma": 60.32}, "sites": [["Ag", "1a", 0, 0, 0], ["Ag", "1a", 0.0283, 0.1967, 0.6112], ["Ag", "1a", 0.2842, 0.7417, 0.5503], ["Ag", "1a", 0.3285, 0.9634, 0.1316], ["Ag", "1a", 0.4809, 0.5061, 0.0033], ["Ag", "1a", 0.5205, 0.9855, 0.5415], ["Ag", "1a", 0.6091, 0.344, 0.5738], ["Ag", "1a", 0.6783, 0.0521, 0.8531], ["Ag", "1a", 0.9305, 0.6208, 0.5372], ["Ga", "1a", 0.9487, 0.5071, 0.0472], ["S", "1a", 0.1801, 0.3894, 0.6857], ["S", "1a", 0.2066, 0.3651, 0.154], ["S", "1a", 0.4657, 0.7339, 0.7658], ["S", "1a", 0.6931, 0.3978, 0.1918], ["S", "1a", 0.7125, 0.8688, 0.1458], ["S", "1a", 0.9751, 0.9537, 0.4579]], "relaxed_in": "r²SCAN", "starting_structure": "a guess, made by putting other elements into another crystal's structure, and relaxing or resizing it with learned potentials"}, "ground_state": {"method": "r²SCAN", "program": "dft", "energy_above_hull_meV_per_atom": 0, "band_gap_eV": 0.38, "magnetic_order": "none"}, "notes_on_the_results": {"notes": ["Under pressure the cell's shape doesn't follow smoothly, so the numbers that follow may be far off, and don't count as results. With 1% less and more volume (steps of 0.01 in ln V), and the shape and atoms relaxed, the pressure changes by +0.65 and −0.61 GPa, which is a bulk modulus of 62.9 GPa. Each 1% of volume changes a by 0.35%, b by 0.37% and c by 0.40%, and the angles too. The r²SCAN gap changes by +3 meV when squeezed and by −3 meV when stretched, so dE/d ln V is −0.28 eV and dE/dP is 4.5 meV per GPa. The least direct gap changes by +2 meV when squeezed and by −2 meV when stretched, so its dE/d ln V is −0.22 eV and its dE/dP is 3.6 meV per GPa.", "Its elastic constants didn't settle whether the structure is mechanically stable, and these results are for it with its symmetry kept."]}, "run_times": {"this_property": ["r²SCAN relaxation in a fixed cell, 11 runs (16 atoms, 5×5×5 k-mesh): from 38 s (5 steps) to 4.8 min (9 steps) on 16 vCPUs, summing to 18 min.", "r²SCAN single point with band energies, 3 runs (16 atoms, 4×4×4 k-mesh, bands at 37 k-points): 17 to 30 s each on 16 vCPUs (Intel Xeon), summing to 66 s.", "Together these used 5.0 vCPU-hours."]}}